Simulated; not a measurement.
{"formula": "Na4AuTl", "space_group": "Fmmm", "property": "surface energy and work function", "of": {"face": "(0 0 1)", "termination": "half a plane of Na, with Tl at 1.53 Å beneath it as cut"}, "method": {"name": "r²SCAN on a slab", "program": "dft", "known_error": "In our r²SCAN tests, work functions were 0.2 eV too low on average and up to 0.7 (37 faces of 16 crystals), and five elements' mean surface energies within 21% of measurement; compounds' are untested."}, "notes": ["The surface stress is rough: in our test on one face of a metal, it went from 0.8 to 1.9 N/m with the mesh and the thickness.", "The cut leaves half of one plane on each side, and a face that ends in a whole plane can have very different values.", "The cut breaks 22.2 Na–Tl (3.53 to 3.65 Å), 18.5 Na–Na (3.21 to 3.24 Å) and 3.7 Tl–Tl (3.06 Å) bonds per nm², for the two new faces together.", "The slab is bare and stoichiometric. A learned potential (PET-OMat) chose its cut and starting positions, from which r²SCAN relaxed it. A reconstruction may have been missed, and no other thickness was tried.", "The values leave out spin–orbit coupling."], "structure": {"cell": {"a": 5.485, "b": 9.877, "c": 23.288}, "sites": [["Na", "8h", 0, 0.164, 0], ["Na", "8i", 0, 0, 0.2949], ["Na", "16m", 0, 0.1676, 0.138], ["Au", "8f", 0.25, 0.25, 0.25], ["Tl", "8i", 0, 0, 0.4343]], "relaxed_in": "r²SCAN", "starting_structure": "a calculated one from the Materials Project", "slab": {"atoms": 12, "thickness_A": 11.6, "surface_cell": {"a": 5.48, "b": 5.65, "gamma": 119.0}}}, "values": {"surface_energy_J_per_m2": 0.48, "work_function_eV": 2.6, "tensile_surface_stress_averaged_over_directions_N_per_m": 0.5, "outer_atoms_move_out_from_slab_middle_A": {"Na": -0.16}}, "ground_state": {"method": "r²SCAN", "program": "dft", "energy_above_hull_meV_per_atom": 1, "magnetic_order": "none"}, "notes_on_the_results": {"notes": ["Another cut of this face gives 0.4 J/m², as the mean of its two sides.", "Another cut of this face gives 0.42 J/m², as the mean of its two sides."]}, "run_times": {"this_property": ["The learned potential PET-OMat, first guess at the structure, which DFT may not use (12 atoms): 15 s on 4 vCPUs (AMD EPYC).", "The learned potential PET-OMat, screening and relaxations of candidate slabs, 3 runs (at most 112 atoms): from 37 s (1 face) to 7.2 min (13 faces) on 16 vCPUs, summing to 9.3 min.", "r²SCAN relaxation in a fixed cell, 7 runs (cell with vacuum): from 13 s (12 atoms, 49 k-points, 4 steps) to 10 min (72 atoms, 16 k-points, 5 steps) on 16 vCPUs, summing to 14 min.", "r²SCAN single point, 11 runs: from 13 s (12 atoms, 100 k-points, cell with vacuum) to 3.6 min (72 atoms, 25 k-points, cell with vacuum) on 16 vCPUs, summing to 12 min.", "r²SCAN single point (12 atoms, 100 k-points, cell with vacuum): 35 s on 4 vCPUs (AMD EPYC).", "Together these used 9.5 vCPU-hours.", "These runs were for 7 cuts of its faces together."]}}